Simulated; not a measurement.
{"formula": "AgCuGa2Se4", "space_group": "I-4", "property": "piezoelectric response", "method": {"name": "r²SCAN, from the Berry phases and stresses of strained cells, the Born charges and the vibrations at Γ, at 0 K", "program": "dft", "known_error": "In our tests of r²SCAN on three crystals like wurtzite, d₃₃ was 2 to 20% from the measured one, and a soft crystal's coefficients, or those whose electrons' and atoms' parts largely cancel, can be much further off."}, "notes": ["The coefficients are the independent ones of one domain, in Voigt's notation, with x along a and y in the plane of a and b. e is for a held strain, and d for a free crystal.", "The remaining notes are on the crystal's structure and ground state.", "r²SCAN puts Cu's and Ag's filled d levels too high, so such a compound's gap is typically 0.6 to 1.1 eV too narrow, and can close."], "caution": "Some of these results are doubtful; see the notes after them.", "values": {"largest_longitudinal_e_C_per_m2": null, "largest_longitudinal_d_pC_per_N": null, "largest_shear_d_pC_per_N": null, "size_of_hydrostatic_d_pC_per_N": null, "largest_longitudinal_g_mV_m_per_N": null, "largest_thickness_coupling_k2_percent": null, "largest_shear_thickness_coupling_k2_percent": null, "largest_clamped_film_e31f_C_per_m2": null, "largest_harvesting_figure_GPa": null, "e_C_per_m2": null, "d_pC_per_N": null}, "structure": {"cell": {"a": 5.786, "c": 11.139}, "sites": [["Ag", "2a", 0, 0, 0], ["Cu", "2c", 0, 0.5, 0.25], ["Ga", "2b", 0, 0, 0.5], ["Ga", "2d", 0, 0.5, 0.75], ["Se", "8g", 0.2351, 0.2361, 0.3682]], "relaxed_in": "r²SCAN", "starting_structure": "a calculated one from the Materials Project"}, "ground_state": {"method": "r²SCAN", "program": "dft", "energy_above_hull_meV_per_atom": 11, "magnetic_order": "none"}, "notes_on_the_results": {"notes": ["The numbers that follow are only as calculated, and are too unsure to count as results. The response to a field didn't converge with the k-points. The DFT code puts the error of ε∞ at 1.", "Piezoelectric stress coefficients, with x along a and y in the plane of a and b: e₁₄ = −0.10, e₁₅ = 0.01, e₃₁ = −0.01 and e₃₆ = 0.04 C/m². Strain coefficients, for a free crystal, as calculated but too unsure to count: d₁₄ = −3.2, d₁₅ = 0.2, d₃₁ = −0.4 and d₃₆ = 1.1 pC/N.", "Elastic constants, with the atoms free and no field: C₁₁ = 84.9, C₁₂ = 52.8, C₁₃ = 54.1, C₃₃ = 82.4, C₄₄ = 31.6, C₆₆ = 34.3 and C₁₆ = 0.6 GPa.", "The longitudinal e is largest in size along (x, y, z) = (0.58, 0.58, 0.58), at −0.06 C/m². Of that, +0.77 comes from the electrons with the atoms held, and −0.83 from the atoms' shifts.", "A plate's most nearly longitudinal thickness vibration has a coupling k² of under 0.1%, however the plate is cut. A shear thickness vibration's k² is up to 0.3%, with the normal along (x, y, z) = (0.68, 0.73, 0.00). Its motion is along (x, y, z) = (0.00, 0.00, 1.00), with an e of 0.10 C/m² in size and a stiffness at zero field of 31.6 GPa. The static permittivity along that normal is 11.4.", "In a film that its substrate holds in the plane, the transverse coefficient e₃₁,f, which is the charge on its faces for a stretch in the plane, is up to 0.11 C/m² in size, with the film's normal along (x, y, z) = (0.50, 0.50, 0.71). With that normal, e₃₁,f is +0.11 C/m² for a stretch along (x, y, z) = (−0.43, −0.57, 0.70), against +0.01 for one across that. Of the +0.11, −0.50 comes from the electrons with the atoms held, and +0.61 from the atoms' shifts. The harvesting figure e₃₁,f²/ε is up to 0.1 GPa, with the normal along (x, y, z) = (0.50, 0.50, 0.71), where the film's relative permittivity is 11.7.", "In size, the largest longitudinal d is 1.0 pC/N, along (x, y, z) = (0.58, 0.58, 0.58). The largest voltage coefficient g of a plate with electrodes on its faces, which is d over the free crystal's permittivity, both along its normal, is 9.7 mV m/N, along (x, y, z) = (0.58, 0.58, 0.57). The largest shear coefficient of any cut is 3.2 pC/N in size, with the field along (x, y, z) = (0.68, 0.73, 0.00), and the shear in a plane that contains the field. The crystal isn't polar, so an equal pressure on all sides gives no polarisation.", "The electrons' and the atoms' parts largely cancel, so e and the figures that follow from it are rough."]}, "run_times": {"this_property": ["r²SCAN DFPT Γ-point phonons, permittivity and Born charges with their ground state (8 atoms, 200 k-points, 800-point k-mesh for the field's response in a reduced basis): 9.3 min on 16 vCPUs (AMD EPYC).", "r²SCAN DFPT permittivity and Born charges with their ground state (8 atoms, 800 k-points, 2,560-point k-mesh for the field's response in a reduced basis): 16 min on 32 vCPUs (AMD EPYC).", "r²SCAN single point with Berry-phase polarisation (8 atoms, 8×8×8 k-mesh): 2.8 min on 4 vCPUs (AMD EPYC).", "r²SCAN single point with Berry-phase polarisation, 4 runs (8 atoms, 8×8×8 k-mesh): 48 to 94 s each on 16 vCPUs (AMD EPYC), summing to 4.1 min.", "Together these used 12 vCPU-hours."]}}